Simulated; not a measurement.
{"formula": "Ti2Ni2GaSb", "space_group": "I-42d", "property": "point defect", "of": {"defect": "Ge on Sb's site"}, "method": {"name": "r²SCAN supercell at one k-point, searched from several starting structures in PBEsol, corrected for its size, and set against HSE06's band edges", "program": "VASP 6.6.1, with our DFT code for the band edges and the permittivity, and pydefect 0.10.1 for the correction", "known_error": "Twenty-four acceptors' levels were 0.26 eV from measured ones on average, and mostly too deep; formation energies were 0.5 eV off for Schottky and Frenkel pairs, nearly all in halides, and a like calculation of neutral oxygen vacancies was 0.8 eV off."}, "notes": ["Charges from +1 to −1 were calculated, in a supercell of 60 atoms whose images lie 10.8 Å apart. There, at one mean-value k-point, away from Γ, VASP relaxed eight defect structures with PBEsol, and then, with r²SCAN, the best at each charge that the defect held. A relaxation stops, often at its first step in the second functional, once it is predicted to gain under 4 meV more in the first or 8 meV in the second, and that gain is counted. One that runs out of steps may have up to 50 meV left. The size correction (after Kumagai and Oba) uses a static permittivity of 28 to 29 by axis.", "This method can miss carriers that trap themselves on low-spin Co in its oxides, so it may miss one on Ni here, and a shallow level may in truth be deep.", "Only the nearest neighbours are listed, so longer bonds may be left out.", "The remaining notes are on the crystal's structure and ground state.", "In an intermetallic compound, boride, carbide or silicide of a transition metal, the gap in r²SCAN can be too wide as well as too narrow."], "values": {"host_band_gap_eV": 0.71, "stable_charges": [0, -1], "transition_levels": [{"charges": "0/-1", "above_valence_band_eV": 0.04, "below_conduction_band_eV": 0.67, "kind": "shallow acceptor"}], "formation_energy_with_fermi_level_at_valence_band_top_eV": {"0": 0.75, "-1": 0.78}, "formation_energy_with_fermi_level_in_mid_gap_eV": 0.43, "growth_for_these_energies": {"favours_the_defect": "most", "chemical_potentials_from_elements_at_0_K_eV": {"Ge": -0.82, "Sb": -0.73}, "in_equilibrium_with": ["solid TiNiGa from the Materials Project", "solid TiNiGe (structure by analogy)"]}}, "structure": {"cell": {"a": 5.783, "c": 11.537}, "sites": [["Ti", "8c", 0, 0, 0.2422], ["Ni", "8d", 0.2453, 0.25, 0.125], ["Ga", "4a", 0, 0, 0], ["Sb", "4b", 0, 0, 0.5]], "relaxed_in": "r²SCAN", "starting_structure": "a calculated one from the Open Quantum Materials Database"}, "ground_state": {"method": "r²SCAN", "program": "our DFT code", "energy_above_hull_meV_per_atom": 0, "magnetic_order": "none"}, "notes_on_the_results": {"notes": ["Aligned by the mean electrostatic potential, HSE06's valence-band top lies 0.16 eV below r²SCAN's, and its conduction-band bottom 0.06 eV below r²SCAN's, whose gap is 0.61 eV with the supercell's settings. These values leave out spin–orbit coupling, which hardly changes the ground state's gap. Unless it is said below, a deep level stays put while those edges move, so its depth changes by that edge's shift.", "The level (0/−1) is shallow: no deeper state of its hole was found by a search that began in PBEsol, and a hydrogen-like model with a calculated band mass of 2.2 free-electron masses binds it by roughly 0.037 eV.", "At a charge of −1, it has 4 Ni at 2.46 Å and 6 Ti at 2.82 to 2.91 Å, where Sb had 4 Ni at 2.52 Å and 6 Ti at 2.89 to 2.97 Å."]}, "run_times": {"this_property": ["Our DFT code, r²SCAN single point (12 atoms, 75 k-points): 10 s on 4 vCPUs (AMD EPYC).", "Our DFT code, HSE06 single point with band energies (12 atoms, 75 k-points, bands at 2 k-points): 1.9 min on 16 vCPUs (AMD EPYC).", "Our DFT code, r²SCAN single point with band energies (12 atoms, 5×5×5 k-mesh, bands at 4 k-points): 13 s on 4 vCPUs (AMD EPYC).", "Our DFT code, r²SCAN DFPT Γ-point phonons, permittivity and Born charges with their ground state (12 atoms, 200 k-points, further k-points of its own for the field's response): 89 s on 16 vCPUs (AMD EPYC).", "pydefect, finite-size charge corrections, 7 runs: 2 s each on 4 vCPUs (AMD EPYC), summing to 14 s.", "Its runs, timed or not, include those on the perfect crystal, and any on an element, but not those behind its hull of competing phases."]}}